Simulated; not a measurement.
{"formula": "Sr2Au3Ga4Sb", "space_group": "P-4m2", "property": "optical response and colour of a metal", "method": {"name": "r²SCAN", "program": "dft", "known_error": "In our tests on 21 metals, its reflectance near 633 nm missed the measured one by 4 percentage points in the median, but by 19 to 28 in copper, TiN and AuAl₂, and in an earlier test by 38 in VN."}, "notes": ["The spectrum is that of independent particles, without local fields or spin–orbit coupling. The free electrons' damping isn't calculated, but taken as 0.1 eV. The transitions between bands are smeared by 0.1 eV, and their lifetimes, which would smooth peaks and dips, are left out.", "A reflectance is a flat surface's at normal incidence, and the colour is that of its mirror reflection in daylight. They and ε are means over polarisations. The film is free-standing and has that mean ε, and the sunlight is AM1.5G. The sphere is far smaller than the wavelength, and a value for a range is a mean over photon energy.", "r²SCAN puts the filled d bands of Au too high, so any transitions from them begin too low, in a true metal by some tenths of an eV.", "The lowest plasmon is taken as the first energy at which ε₁ rises through zero with an ε₂ under 2, or under 5 if that zero is sharp. The strongest peak of energy loss can lie far higher. Over 8 eV ε₁ often grazes zero, so the plasmon can be many eV wide, and another zero could have counted. Its energy hasn't been tested against measurement."], "values": {"unscreened_plasma_energy_of_free_electrons_eV": 4.28, "least_unscreened_plasma_energy_over_polarisations_eV": 2.65, "polarisation_of_plasmon_and_onset": "across c", "lowest_plasmon_eV": 12.41, "interband_onset_eV": null, "reflectance_percent": {"450 nm": 56, "550 nm": 54, "633 nm": 58, "650 nm": 58}, "permittivity_at_633_nm": {"ε1": -5.8, "ε2": 17}, "interband_ε2": {"0.5 eV": 65, "0.75 eV": 66, "1 eV": 51, "1.25 eV": 30, "1.5 eV": 22, "2 eV": 17, "3 eV": 13, "5 eV": 4.8}, "plasmonic_quality_−ε1/ε2_at_633_nm": 0.34, "colour_CIELAB": {"L*": 79, "a*": 3, "b*": 0, "C*": 3}, "sunlight_absorbed_by_an_opaque_piece_percent": 36, "daylight_through_a_10_nm_film_percent": 28, "width_of_hyperbolic_range_eV": 0.0, "absorption_of_a_small_sphere_in_water_um2_per_um3": {"400 to 700 nm": 17, "700 to 1350 nm": 5.0}, "mean_interband_ε2_from_800_to_2500_nm": 47}, "structure": {"cell": {"a": 4.51, "c": 10.972}, "sites": [["Sr", "2g", 0, 0.5, 0.2583], ["Au", "1a", 0, 0, 0], ["Au", "2g", 0, 0.5, 0.6224], ["Ga", "1c", 0.5, 0.5, 0.5], ["Ga", "1d", 0, 0, 0.5], ["Ga", "2g", 0, 0.5, 0.8528], ["Sb", "1b", 0.5, 0.5, 0]], "relaxed_in": "r²SCAN", "starting_structure": "a calculated one from the Alexandria database"}, "ground_state": {"method": "r²SCAN", "program": "dft", "energy_above_hull_meV_per_atom": 68, "magnetic_order": "none"}, "notes_on_the_results": {"notes": ["The free electrons' plasma energy is 4.28 eV (4.9 across c and 2.6 along c). The plasmon is given for light polarised across c, where the crystal conducts best. With the transitions between bands, the lowest plasmon lies at 12.41 eV, where that polarisation's ε₁ rises through zero and ε₂, with the free electrons' part, is 0.80.", "For light polarised across c, the ε₂ of the transitions between bands is already over 1 at 0.3 eV, the lowest energy that is looked at, so no onset is given. A clear window, in which it stays under 1 just above the plasmon, is looked for only where the plasmon lies under 5 eV.", "At 633 nm, by axis, ε is −8.6 + 19i across c and −0.15 + 14i along c. Depending on the polarisation, it reflects 63% across c and 49% along c, a contrast of 14 points.", "The absorption of a small sphere of it in water has no strong, clear peak between 0.5 and 5 eV, but rises to 98 μm² per μm³ by 5 eV. The sphere's plasmon needs ε₁ near −3.5 and a small ε₂.", "From 1.99 eV to 2.51 eV, ε₁ is negative for one polarisation and positive for another, and that is the widest of several such stretches. But to count as hyperbolic it has to be larger in size than ε₂ in both, and no such range is 0.05 eV wide. Within that stretch it comes nearest at 2.20 eV, where ε is −6.7 + 15i across c and 2.6 + 15i along c."]}, "run_times": {"this_property": ["r²SCAN single point with independent-particle optics (10 atoms, 256 k-points, 128-point k-mesh for the optics, 148 bands, k·p interpolation between the k-points): 89 s on 4 vCPUs (AMD EPYC)."]}}